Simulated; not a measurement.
{"formula": "V8Ga4CN3", "space_group": "P-3m1", "property": "orbital make-up of the electronic states", "method": {"name": "r²SCAN, with Löwdin's projections of the states", "program": "our DFT code", "known_error": "In our tests on 61 crystals, our DFT code and VASP agreed within 0.05 eV on a centre and 1 point on a share nine times in ten, but another choice of orbitals often changes a share by 10 to 60% of itself, and typically moves a centre by 0.1 eV, or by 0.3 for an early metal's d and 0.7 for a metal's p."}, "notes": ["Our DFT code projects the states on free atoms' orbitals, made orthogonal by Löwdin's method, and our own script averages over energy, so counts and shares are approximate.", "A shell's centre is the mean energy of the middle 80% of its filled states, over all its element's atoms, and its marks are the means around their 10% and 90% points. Its count includes its share of the bonds, so a formally empty shell has one too.", "What a shell has below the lowest energy that is counted, as in the 2s bands of N, O and F, is left out, so its count can be short.", "Energies are from the Fermi level, and states are counted down to −12 eV, or −17 for Ga 4s. A shell may have gaps between its marks, so its centre is a mean and needn't be a level. Weight in a distant band can pull a mark far out, and the centre too.", "Densities of states are of both spins, and are converged to about 5%, except beside narrow peaks and in dips. Those at the Fermi level are averaged over about 0.1 eV, so beside a steep edge they take in its tail.", "The rest of the states lies in shells that aren't named, such as most elements' outer s, or in no orbital, as between the atoms. Most metals' empty p shells aren't projected on, so their neighbours' counts and shares take in part of that weight."], "caution": "The crystal's structure or ground state is in some doubt; see the notes after the results.", "structure": {"cell": {"a": 2.891, "c": 25.72}, "sites": [["V", "2d", "1/3", "2/3", 0.0432], ["V", "2d", "1/3", "2/3", 0.2064], ["V", "2d", "1/3", "2/3", 0.5437], ["V", "2d", "1/3", "2/3", 0.708], ["Ga", "2d", "1/3", "2/3", 0.3741], ["Ga", "2d", "1/3", "2/3", 0.8751], ["C", "1a", 0, 0, 0], ["N", "1b", 0, 0, 0.5], ["N", "2c", 0, 0, 0.249]], "relaxed_in": "r²SCAN", "starting_structure": "a calculated one, made by putting other elements into a structure from the Materials Project or the Crystallography Open Database and relaxing it with the learned potential PET-OMat"}, "values": {"filled_shells": {"V 3d": {"electrons_per_atom": 3.8, "centre_eV": -2.62, "lower_mark_eV": -6.6, "upper_mark_eV": -0.4}, "Ga 4s": {"electrons_per_atom": 1.1, "centre_eV": -6.84, "lower_mark_eV": -10.1, "upper_mark_eV": -3.3}, "Ga 4p": {"electrons_per_atom": 2.3, "centre_eV": -3.7, "lower_mark_eV": -8.3, "upper_mark_eV": -1.6}, "C 2p": {"electrons_per_atom": 3.2, "centre_eV": -4.73, "lower_mark_eV": -6.2, "upper_mark_eV": -3.3}, "N 2p": {"electrons_per_atom": 4.1, "centre_eV": -6.53, "lower_mark_eV": -7.9, "upper_mark_eV": -5.2}}, "states_at_the_fermi_level_per_eV_per_atom": 0.68, "mean_states_per_eV_per_atom_in_ranges_from_the_fermi_level": {"−1.5 to 0 eV": 0.47, "−0.3 to 0 eV": 0.59, "0 to 0.3 eV": 0.76, "0 to 1.5 eV": 0.93}, "shares_at_the_fermi_level_percent": {"V 3d": 90, "Ga 4p": 4, "N 2p": 3, "Ga 4s": 1, "the rest": 2}, "states_at_the_fermi_level_per_eV_per_atom_of_its_element": {"V 3d": 1.22, "Ga 4s": 0.024, "Ga 4p": 0.11, "C 2p": 0.042, "N 2p": 0.097}}, "ground_state": {"method": "r²SCAN", "program": "our DFT code", "energy_above_hull_meV_per_atom": 8, "magnetic_order": "antiferromagnetic"}, "notes_on_the_results": {"notes": ["Within 1.5 eV of the Fermi level the density of states, per eV and atom and averaged over about 0.1 eV, is highest (1.17) at +0.95 eV. Within 1.5 eV of the Fermi level it is lowest (0.37) at −0.85 eV.", "The remaining notes are on the crystal's structure and ground state.", "DFT often gives a metal weak moments that the real one lacks, so this one's may not be real.", "In its magnetic order, a distortion shifts atoms by up to 0.01 Å, which is averaged out in the structure that is given."]}, "run_times": {"this_property": ["Our DFT code, r²SCAN single point with density of states (32 atoms, 252 k-points, 897-point k-mesh for the density of states, spin-polarised): 4.9 min on 16 vCPUs (AMD EPYC)."]}}